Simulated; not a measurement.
{"formula": "Ta4V2Au3C3", "space_group": "C2/c", "property": "orbital make-up of the electronic states", "method": {"name": "r²SCAN, with Löwdin's projections of the states", "program": "our DFT code", "known_error": "In our tests on 61 crystals, our DFT code and VASP agreed within 0.05 eV on a centre and 1 point on a share nine times in ten, but another choice of orbitals often changes a share by 10 to 60% of itself, and typically moves a centre by 0.1 eV, or by 0.3 for an early metal's d and 0.7 for a metal's p."}, "notes": ["Our DFT code projects the states on free atoms' orbitals, made orthogonal by Löwdin's method, and our own script averages over energy, so counts and shares are approximate.", "A shell's centre is the mean energy of the middle 80% of its filled states, over all its element's atoms, and its marks are the means around their 10% and 90% points. Its count includes its share of the bonds, so a formally empty shell has one too.", "Energies are from the Fermi level, and states are counted down to −12 eV, or −17 for Ta 5d, V 3d and C 2p. A shell may have gaps between its marks, so its centre is a mean and needn't be a level. Weight in a distant band can pull a mark far out, and the centre too.", "Densities of states are of both spins, and are converged to about 5%, except beside narrow peaks and in dips. Those at the Fermi level are averaged over about 0.1 eV, so beside a steep edge they take in its tail.", "The rest of the states lies in shells that aren't named, such as most elements' outer s, or in no orbital, as between the atoms. Most metals' empty p shells aren't projected on, so their neighbours' counts and shares take in part of that weight.", "These states are calculated without spin–orbit coupling, which would split Au 5d and Ta 5d."], "values": {"filled_shells": {"Ta 5d": {"electrons_per_atom": 3.9, "centre_eV": -3.53, "lower_mark_eV": null, "upper_mark_eV": -0.6}, "V 3d": {"electrons_per_atom": 3.8, "centre_eV": -2.38, "lower_mark_eV": -6.3, "upper_mark_eV": -0.3}, "Au 5d": {"electrons_per_atom": 9.5, "centre_eV": -4.98, "lower_mark_eV": -6.3, "upper_mark_eV": -3.1}, "C 2p": {"electrons_per_atom": 3.3, "centre_eV": -4.92, "lower_mark_eV": -6.9, "upper_mark_eV": -3.4}}, "states_at_the_fermi_level_per_eV_per_atom": 0.59, "mean_states_per_eV_per_atom_in_ranges_from_the_fermi_level": {"−1.5 to 0 eV": 0.61, "−0.3 to 0 eV": 0.63, "0 to 0.3 eV": 0.53, "0 to 1.5 eV": 0.57}, "shares_at_the_fermi_level_percent": {"Ta 5d": 40, "V 3d": 38, "Au 5d": 7, "C 2p": 3, "the rest": 12}, "states_at_the_fermi_level_per_eV_per_atom_of_its_element": {"Ta 5d": 0.7, "V 3d": 1.32, "Au 5d": 0.17, "C 2p": 0.079}}, "structure": {"cell": {"a": 9.256, "b": 5.346, "c": 13.903, "beta": 102.78}, "sites": [["Ta", "8f", 0.1128, 0.0825, 0.0891], ["Ta", "8f", 0.2202, 0.0835, 0.411], ["V", "8f", 0.0586, 0.4163, 0.9241], ["Au", "4e", 0, 0.8941, 0.25], ["Au", "8f", 0.1557, 0.4275, 0.2498], ["C", "4c", 0.25, 0.25, 0], ["C", "8f", 0.0824, 0.2528, 0.5]], "relaxed_in": "r²SCAN", "starting_structure": "a calculated one from the Open Quantum Materials Database"}, "ground_state": {"method": "r²SCAN", "program": "our DFT code", "energy_above_hull_meV_per_atom": 38, "magnetic_order": "none"}, "notes_on_the_results": {"notes": ["Part of Ta 5d lies far down, among the s bands, which pull its lower mark down to −8.4 eV, so that isn't given as a value.", "Within 1.5 eV of the Fermi level the density of states, per eV and atom and averaged over about 0.1 eV, is highest (0.90) at −1.20 eV. It stays above half of that from −2.23 to −0.63 eV, which reaches beyond those 1.5 eV. Within 1.5 eV of the Fermi level it is lowest (0.32) at −0.50 eV."]}, "run_times": {"this_property": ["Our DFT code, r²SCAN single point with density of states (24 atoms, 192 k-points, 980-point k-mesh for the density of states): 81 s on 16 vCPUs (AMD EPYC)."]}}